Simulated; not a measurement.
{"formula": "Zr3Sn2", "space_group": "P4/mbm", "property": "Bader charges", "method": {"name": "r²SCAN, with Bader's analysis of the density", "program": "our DFT code", "known_error": "In our tests on over 100 crystals, our DFT code's and VASP's mean charges of an element differed by 0.01 e in the median, and by about 0.3 e at most, in perchlorates, where our DFT code's match a calculation with all the electrons."}, "notes": ["Sites are numbered by element in the order of the structure's list, and are given only where an element's atoms differ by 0.05 e or more.", "A Bader charge is not an oxidation state: in a salt it's usually smaller, and in an alloy it also counts how the atoms share the space.", "Our own script averages the atoms' charges, and gives any maximum of the density on a bond between two like atoms of a non-metal or metalloid to those atoms.", "Electrons between the atoms, as in an electride, count as an atom's unless the density has a maximum there.", "The values leave out spin–orbit coupling."], "values": {"mean_charges_e": {"Zr": 1.05, "Sn": -1.57}, "charges_of_unlike_sites_e": {"Zr1": 0.93, "Zr2": 1.11}, "mean_basin_volumes_Å3": {"Zr": 18.8, "Sn": 28.9}}, "structure": {"cell": {"a": 7.665, "c": 3.887}, "sites": [["Zr", "2a", 0, 0, 0], ["Zr", "4h", 0.1673, 0.6673, 0.5], ["Sn", "4g", 0.3653, 0.8653, 0]], "relaxed_in": "r²SCAN", "starting_structure": "a calculated one from the Alexandria database"}, "ground_state": {"method": "r²SCAN", "program": "our DFT code", "energy_above_hull_meV_per_atom": 65, "magnetic_order": "none"}, "run_times": {"this_property": ["Our DFT code, r²SCAN single point with Bader charges (10 atoms, 400 k-points): 28 s on 4 vCPUs (AMD EPYC)."]}}